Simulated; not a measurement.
{"material": "amorphous Si₆₉Ca₂₅Zr₆ oxide", "family": "silicate glasses and oxynitrides", "design": {"base": "Si", "second": "Ca", "second_percent": 25, "third": "Zr", "third_percent": 6, "fourth": null, "fourth_percent": 0, "nitrogen": 0}, "nominal_atomic_percent": {"Ca": 9.09, "O": 63.64, "Si": 25.09, "Zr": 2.18}, "method": "One cell of this glass, which learned potentials quenched from the melt and DFT then relaxed. One cell's values scatter about the glass's. Springs kept the hot anions from pairing. So fast a quench leaves more disorder than a real glass has, and the composition may really crystallise or unmix. VASP then calculated the cells in r²SCAN+rVV10 at one k-point, without spin. A cell counts as relaxed if no force is over 0.15 eV/Å. A learned potential proposes how the ions follow a strain or a field, and directions in which it slides are pinned. That can leave one cell's modulus a fifth too high. The moduli are Voigt's averages, an upper bound. Neighbours are counted within 1.32 times the cation's usual distance to its three nearest anions, and their means are over the cations. The mean bond length averages each kind of bond's median. The formation energy is from the elements' crystals and molecules, whose runs had their own cutoff and k-meshes, with no correction. The electrons' responses are plain r²SCAN's. The spectrum is of independent electrons on a finer mesh, with the empty bands raised by HSE06's shift. Tauc's line is fitted where α is 30,000 to 200,000 per cm, and no gap is given where it ends well below the cells' lowest transitions. The index is at 633 nm, from ε∞ in a finite field, with that spectrum's dispersion.", "check_against_measurements": {"summary": "Against measurements on dense films and bulk glasses of oxides and oxynitrides, this method's mean error, and its root-mean-square error in a change, were: density 1% low and 5% (45 cases); Young's modulus 18% low and 21% (29 cases); index 1% high and 3% (34 cases); dielectric constant κ 3% low and 37% (76 cases); Tauc gap 13% low and 23% (31 cases, and 1 with no value). Over amorphous materials of all sorts, they were 1% high and 2% for 50 bond lengths, and 1% high and 13% for 53 coordination numbers. No formation energy or thermal conductivity was compared.", "properties": {"density": {"bar": "met", "least_change_taken_as_resolved": "12%"}, "Young's modulus": {"bar": "missed, with an error in a change of 21% (23% among films), against a bar of 11% and 64% for predicting no change", "least_change_taken_as_resolved": "26%"}, "refractive index": {"bar": "missed, with an error in a change of 4.1% among films, against a bar of 3.5% and 19% for predicting no change", "least_change_taken_as_resolved": "7%"}, "dielectric constant κ": {"bar": "missed, with an error in a change of 37% (45% among films), against a bar of 15% and 90% for predicting no change", "least_change_taken_as_resolved": "45%"}, "Tauc gap": {"bar": "missed, with an error in a change of 23%, against a bar of 9% and 39% for predicting no change", "least_change_taken_as_resolved": "26%"}, "mean bond length": {"bar": "missed, with an error in a change of 2.7% among films, against a bar of 2% and 22% for predicting no change", "least_change_taken_as_resolved": "4%"}, "mean coordination number": {"bar": "missed, with an error in a change of 13% (15% among films), against a bar of 10% and 69% for predicting no change", "least_change_taken_as_resolved": "17%"}}}, "atoms_in_the_cell": {"Ca": 9, "O": 63, "Si": 25, "Zr": 2}, "density_g_per_cm3": 2.752, "youngs_modulus_gpa": 68.885, "mean_coordination": 4.667, "mean_bond_length_angstrom": 1.913, "formation_energy_ev_per_atom": -3.135, "bulk_modulus_gpa": 49.731, "shear_modulus_gpa": 27.138, "failures": [], "structure_from_the_learned_potential": {"cubic_cell_side_angstrom": 11.125, "positions_angstrom": {"Ca": [[0.805, 6.111, 1.909], [5.7, 4.158, 5.264], [10.631, 4.214, 4.436], [2.53, 4.073, 10.598], [3.303, 11.105, 0.728], [9.071, 9.253, 2.855], [0.637, 2.011, 7.938], [10.958, 10.511, 10.75], [0.855, 7.338, 8.245]], "O": [[2.605, 8.252, 2.723], [9.244, 0.61, 3.634], [10.181, 0.722, 6.545], [10.308, 9.709, 4.878], [1.657, 1.56, 5.788], [0.443, 2.214, 3.481], [4.28, 6.188, 3.274], [0.022, 3.591, 10.025], [8.56, 8.867, 9.251], [7.244, 2.425, 10.283], [4.665, 11.04, 2.632], [0.652, 7.622, 5.725], [8.771, 9.784, 0.566], [6.402, 9.938, 10.227], [6.399, 5.732, 9.629], [6.95, 10.446, 3.859], [10.767, 3.651, 6.669], [9.098, 7.45, 4.941], [5.301, 1.026, 9.245], [4.065, 1.259, 6.765], [9.995, 5.684, 0.11], [5.36, 10.159, 7.685], [8.146, 0.978, 8.269], [6.15, 4.11, 7.437], [2.787, 10.196, 7.345], [9.25, 3.278, 0.879], [4.554, 10.368, 5.213], [1.686, 0.573, 9.439], [7.25, 7.681, 0.095], [5.052, 1.673, 0.553], [7.556, 5.235, 0.917], [10.041, 8.366, 7.236], [8.874, 5.261, 6.314], [7.701, 1.184, 5.671], [0.679, 3.619, 1.228], [4.921, 3.588, 9.858], [1.189, 5.986, 10.099], [2.846, 5.244, 1.305], [5.122, 8.577, 3.531], [7.591, 7.462, 7.107], [4.041, 5.409, 8.299], [9.721, 5.236, 2.652], [0.193, 1.345, 0.931], [2.132, 3.604, 8.414], [9.79, 1.602, 10.136], [3.412, 3.756, 6.168], [8.142, 10.022, 6.846], [5.055, 4.012, 2.281], [11.115, 8.313, 2.48], [1.27, 10.501, 3.546], [1.498, 9.917, 1.013], [2.687, 1.923, 1.837], [10.284, 5.604, 8.525], [6.765, 6.017, 4.934], [3.15, 7.431, 5.137], [1.219, 9.192, 9.258], [3.964, 2.228, 4.351], [3.782, 10.088, 9.781], [1.973, 5.819, 6.817], [6.73, 1.907, 3.382], [8.831, 3.498, 8.477], [5.173, 6.241, 0.777], [1.279, 5.592, 4.177]], "Si": [[10.328, 8.313, 5.607], [1.297, 9.259, 2.462], [1.132, 2.254, 2.016], [9.669, 4.461, 7.477], [5.489, 4.714, 8.722], [5.283, 10.546, 9.253], [5.316, 10.154, 3.795], [7.695, 0.818, 4.073], [5.65, 2.194, 10.295], [10.569, 2.645, 0.177], [10.93, 5.223, 9.992], [3.8, 7.661, 3.661], [2.311, 10.305, 8.932], [3.168, 2.159, 5.738], [7.957, 6.529, 5.788], [8.486, 8.682, 7.662], [6.6, 6.205, 0.048], [1.804, 6.532, 5.335], [7.757, 9.106, 10.663], [4.191, 10.768, 6.715], [8.598, 0.455, 6.813], [8.484, 2.157, 9.305], [9.087, 4.862, 1.248], [4.315, 5.388, 1.871], [2.882, 4.606, 7.467]], "Zr": [[4.84, 2.066, 2.568], [0.072, 0.512, 4.657]]}}, "structure_relaxed_by_dft": {"cubic_cell_side_angstrom": 11.078, "positions_angstrom": {"Ca": [[0.793, 6.101, 1.899], [5.771, 4.009, 5.286], [10.591, 4.181, 4.412], [2.513, 3.998, 10.576], [3.308, 11.02, 0.727], [9.017, 9.228, 2.837], [0.632, 2.008, 7.929], [10.9, 10.466, 10.706], [0.847, 7.331, 8.205]], "O": [[2.606, 8.228, 2.725], [9.215, 0.671, 3.658], [10.123, 0.7, 6.558], [10.244, 9.675, 4.848], [1.655, 1.556, 5.796], [0.465, 2.211, 3.488], [4.252, 6.143, 3.25], [0.01, 3.566, 9.975], [8.5, 8.83, 9.21], [7.21, 2.417, 10.248], [4.675, 10.994, 2.599], [0.642, 7.585, 5.677], [8.754, 9.778, 0.571], [6.379, 9.948, 10.213], [6.405, 5.735, 9.594], [6.941, 10.434, 3.844], [10.757, 3.638, 6.628], [9.03, 7.407, 4.912], [5.264, 1.048, 9.163], [4.099, 1.27, 6.709], [9.94, 5.658, 0.106], [5.359, 10.109, 7.643], [8.079, 0.899, 8.28], [6.174, 4.057, 7.446], [2.776, 10.184, 7.305], [9.194, 3.262, 0.881], [4.527, 10.318, 5.17], [1.719, 0.614, 9.432], [7.222, 7.689, 0.136], [5.016, 1.626, 0.526], [7.504, 5.239, 0.951], [9.986, 8.314, 7.199], [8.818, 5.19, 6.248], [7.637, 1.197, 5.691], [0.671, 3.592, 1.219], [4.902, 3.605, 9.842], [1.186, 5.963, 10.028], [2.801, 5.249, 1.265], [5.138, 8.526, 3.506], [7.542, 7.381, 7.083], [4.065, 5.414, 8.241], [9.682, 5.224, 2.655], [0.176, 1.319, 0.951], [2.151, 3.587, 8.391], [9.749, 1.572, 10.106], [3.422, 3.752, 6.142], [8.075, 9.945, 6.784], [5.017, 3.991, 2.156], [11.059, 8.276, 2.491], [1.275, 10.469, 3.543], [1.484, 9.87, 1.005], [2.686, 1.903, 1.802], [10.203, 5.575, 8.477], [6.693, 5.942, 4.909], [3.158, 7.399, 5.132], [1.187, 9.195, 9.202], [3.929, 2.235, 4.306], [3.772, 10.041, 9.73], [1.962, 5.801, 6.8], [6.702, 1.97, 3.416], [8.8, 3.422, 8.399], [5.125, 6.271, 0.752], [1.296, 5.551, 4.149]], "Si": [[10.268, 8.271, 5.567], [1.29, 9.224, 2.462], [1.13, 2.227, 2.013], [9.626, 4.421, 7.426], [5.493, 4.712, 8.698], [5.269, 10.518, 9.206], [5.314, 10.107, 3.769], [7.663, 0.858, 4.084], [5.615, 2.191, 10.24], [10.519, 2.624, 0.187], [10.877, 5.202, 9.937], [3.805, 7.619, 3.652], [2.305, 10.29, 8.895], [3.16, 2.162, 5.711], [7.895, 6.468, 5.748], [8.426, 8.617, 7.624], [6.57, 6.214, 0.062], [1.807, 6.5, 5.31], [7.728, 9.103, 10.63], [4.192, 10.728, 6.674], [8.538, 0.423, 6.808], [8.442, 2.111, 9.27], [9.035, 4.845, 1.256], [4.275, 5.386, 1.825], [2.891, 4.602, 7.441]], "Zr": [[4.818, 2.072, 2.532], [0.075, 0.515, 4.669]]}}, "run_times": ["melt and quench on the learned potential PET-MAD-S 1.6 (with VASP's single points, to correct its pressure), 6 runs (99 to 102 atoms): 5,565 to 7,240 s each on 4 vCPUs (AMD EPYC).", "r²SCAN+rVV10 relaxation in VASP, 6 runs (99 to 102 atoms): 332 to 1,411 s each on 16 vCPUs (AMD EPYC, Intel Xeon).", "r²SCAN response to a field in VASP, 4 runs (99 to 102 atoms): 1,214 to 1,845 s each on 16 vCPUs (AMD EPYC, Intel Xeon).", "r²SCAN+rVV10 force constants in VASP, 4 runs (99 to 102 atoms): 454 to 804 s each on 16 vCPUs (AMD EPYC).", "r²SCAN+rVV10 elastic constants in VASP, 6 runs (99 to 102 atoms): 997 to 1,269 s each on 16 vCPUs (AMD EPYC).", "HSE06 levels in VASP, 4 runs (99 to 102 atoms): 184 to 204 s each on 16 vCPUs (AMD EPYC, Intel Xeon).", "r²SCAN optical spectrum in VASP, 4 runs (99 to 102 atoms): 395 to 1,015 s each on 16 vCPUs (AMD EPYC, Intel Xeon)."]}